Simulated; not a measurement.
{"material": "amorphous SiO₂/largely crystalline HfO₂ with an oxide layer of Mg", "family": "dipole layers between amorphous silica and largely crystalline hafnia", "design": {"dopant": "Mg", "codopant": null, "share": 50}, "added_cations_1e14_per_cm2": {"Mg": 7.26}, "method": "Learned potentials made this structure. NEP89 quenched the two films, and PET-MAD relaxed them, and then, with every mass set to 25 u, melted the middle of the stack at 5000 K, held it at 3200 K for 4.5 ps, cooled it to 1400 K in 9 ps and then to 100 K, and relaxed it. r²SCAN at 500 eV (PAW, Γ point, dipole correction) then relaxed it for up to 12 steps, towards 0.12 eV/Å. Atoms tagged 0 stayed where the potentials put them, and those tagged 2 moved as one body. A threshold shift is the vacuum step of a blank, which is the same stack with a layer of HfO₂, less this stack's.", "check_against_measurements": "This method missed its check: for six elements, differences between mean shifts were 0.32 V off, where 0.25 was allowed and predicting no change gives 0.44. That supports a large change's direction, and not its size. The other quantities are unchecked.", "limits": "There is no silicon channel, gate metal or fixed charge, and the layer was put at the interface by hand. The potentials have no explicit long-range electrostatics. PET-MAD's energies favour large dipoles more than r²SCAN's do, so it probably exaggerates differences between layers. The slab's free faces can set its gap.", "note": "This is one small glass. Its step scatters by about 0.8 V from glass to glass, so only the mean of many is a prediction. A state's shares are as the DFT code divides it among the atoms, and another division would give other shares.", "caution": "Some of these results are doubtful; see the notes after them.", "zero_of_the_shifts": "The blank only adds HfO₂ to HfO₂, which should shift nothing, yet its vacuum step lies 0.26 ± 0.05 V from that of the stack with no layer, for an unknown cause. So the zero of these shifts is unsure by about that much, and those from the blank were mostly more negative than the measured ones.", "threshold_shift_of_all_cells_V": {"mean": -0.404, "standard_error": 0.085, "cells": 128, "mean_from_the_stack_with_no_layer": -0.139}, "r2SCAN": {"vacuum_step_hafnia_less_silica_eV": -1.463, "slab_gap_eV": 4.113, "highest_filled_state_shares": {"Si": 0.03, "O": 0.95, "Hf": 0.0, "Mg": 0.02}, "lowest_empty_state_shares": {"Si": 0.02, "O": 0.55, "Hf": 0.22, "Mg": 0.21}, "threshold_shift_V": 0.612, "largest_force_left_eV_per_angstrom": 0.792, "dopants": {"Mg": {"effective_coordination_number": 4.19, "oxygen_bond_angstrom": 2.051, "share_of_its_oxygens_on_Si": 0.36, "share_of_its_oxygens_on_Hf": 0.76}}, "Si_O_Si_bridges": 44, "oxygens_on_one_Si": 9, "O_O_bonds": 0}, "structure_from_the_learned_potentials": {"cell_angstrom": [10.5, 10.5, 28.0], "elements": "Si O Si O O O O O O Si O O O O Si Si O Si O Si O O O O Si O Si Si O O Si O O Si Si Si O O O Si O Si O O O Si Si Si Si O O O O O O O O O O O Si Si O O Si O O Si O O O O O O O Hf Hf O O Hf O O O Hf O O Hf O Hf O O Hf O Hf O O Hf Hf O O Hf O O Hf O O O O Hf Hf Hf O O O O O Hf O Hf O O O O O O O O Hf Hf O O O Hf Hf Hf O O O O O O Hf Hf O Mg Mg Mg Mg Mg Mg O O O O Mg O O O O Mg", "tags": "0001010000110101000111100111100111110110010100100001100100011101111000111121211111212121212121111122121121212222111221222221121112212212122212221111111111111111", "positions_angstrom": [[9.522, 5.212, 6.42], [1.116, 10.161, 7.631], [8.882, 2.516, 6.414], [1.782, 9.71, 11.415], [2.77, 6.05, 5.588], [8.156, 2.996, 12.357], [8.828, 3.955, 5.637], [6.67, 3.954, 8.986], [2.35, 8.626, 5.706], [1.227, 9.735, 6.041], [8.361, 8.06, 12.77], [0.867, 7.469, 12.589], [7.623, 1.512, 6.146], [3.256, 7.59, 11.997], [9.323, 7.994, 6.36], [3.37, 4.418, 9.166], [2.025, 3.406, 5.326], [4.542, 7.228, 8.871], [2.175, 1.933, 7.376], [2.936, 0.269, 10.988], [8.537, 1.185, 10.564], [0.772, 1.78, 9.559], [2.511, 1.766, 11.525], [5.944, 7.46, 8.052], [6.15, 8.318, 6.672], [4.32, 10.249, 11.642], [7.677, 7.942, 11.281], [10.076, 7.971, 9.468], [2.944, 0.367, 9.37], [8.635, 5.38, 7.788], [1.447, 2.0, 5.919], [7.417, 9.402, 10.562], [6.138, 2.1, 10.915], [3.305, 7.638, 15.789], [9.323, 3.941, 11.731], [1.427, 2.717, 10.74], [1.71, 0.561, 5.198], [4.269, 3.114, 9.451], [7.205, 0.661, 12.941], [3.375, 7.465, 6.156], [9.518, 6.581, 5.578], [7.492, 1.668, 11.718], [7.717, 8.217, 6.252], [4.221, 5.756, 9.518], [3.365, 7.484, 7.782], [2.111, 4.739, 6.302], [1.752, 8.094, 11.424], [8.258, 4.146, 8.763], [6.875, 0.624, 7.313], [3.033, 4.495, 7.597], [9.944, 7.774, 7.866], [3.05, 6.623, 17.081], [0.223, 3.112, 11.726], [5.924, 9.937, 6.765], [8.842, 2.826, 8.011], [9.904, 9.563, 9.786], [4.935, 7.755, 5.701], [0.576, 4.932, 6.8], [10.242, 9.147, 5.672], [1.065, 7.575, 10.014], [8.481, 10.304, 9.728], [5.789, 2.659, 9.424], [5.98, 1.523, 8.305], [8.842, 7.251, 10.311], [4.778, 8.38, 11.672], [8.954, 4.365, 10.217], [6.177, 7.34, 11.393], [1.67, 0.915, 8.528], [10.326, 1.927, 6.042], [8.086, 10.448, 8.158], [2.076, 4.093, 10.125], [5.335, 8.796, 13.205], [4.927, 1.508, 19.027], [1.265, 8.695, 17.857], [1.369, 4.69, 22.797], [2.886, 2.102, 15.249], [8.374, 6.135, 21.267], [8.663, 8.442, 17.992], [6.485, 9.507, 18.168], [8.161, 5.064, 17.235], [1.944, 8.213, 15.18], [10.033, 0.651, 17.108], [6.617, 2.299, 20.791], [10.22, 2.164, 18.487], [1.362, 2.246, 22.735], [6.731, 1.268, 16.931], [3.118, 3.542, 22.374], [8.174, 6.182, 19.138], [6.619, 3.549, 22.378], [1.414, 1.12, 19.127], [4.872, 9.94, 22.794], [2.956, 2.372, 18.692], [10.116, 7.542, 20.776], [2.892, 7.848, 18.762], [8.389, 1.039, 19.086], [1.734, 3.354, 14.261], [8.2, 10.058, 16.995], [4.924, 10.44, 17.344], [6.622, 10.269, 20.981], [8.375, 9.947, 22.792], [6.853, 2.361, 18.669], [3.122, 5.013, 20.982], [10.034, 5.826, 17.271], [6.778, 7.571, 18.645], [10.119, 10.268, 20.97], [3.255, 3.912, 17.27], [3.117, 2.292, 20.786], [3.956, 9.454, 18.698], [4.872, 0.883, 21.272], [10.122, 8.796, 22.36], [1.37, 0.88, 21.259], [10.111, 2.296, 20.78], [1.282, 3.629, 18.977], [4.054, 6.692, 14.728], [6.226, 3.864, 17.374], [8.37, 2.254, 22.743], [4.872, 6.131, 21.27], [0.411, 3.325, 16.647], [3.124, 8.794, 22.364], [6.632, 7.547, 20.785], [3.126, 7.54, 20.781], [3.124, 10.265, 20.973], [4.866, 4.692, 22.802], [4.798, 1.809, 14.651], [1.422, 6.331, 19.148], [1.372, 7.499, 22.729], [4.867, 6.565, 19.063], [0.815, 9.755, 16.113], [10.442, 4.066, 14.741], [8.382, 7.503, 22.742], [6.621, 5.02, 20.988], [4.348, 8.836, 16.146], [8.37, 0.887, 21.265], [1.371, 6.126, 21.263], [1.382, 4.989, 17.541], [4.865, 2.249, 22.747], [0.684, 5.817, 14.808], [4.877, 7.5, 22.74], [8.371, 4.697, 22.799], [10.121, 5.013, 20.978], [3.264, 1.208, 17.062], [6.627, 8.797, 22.37], [10.118, 3.543, 22.37], [1.373, 9.94, 22.784], [5.767, 7.993, 14.918], [10.156, 7.397, 18.664], [8.138, 9.641, 13.904], [5.284, 0.287, 13.347], [6.56, 2.764, 15.61], [2.25, 6.684, 13.717], [4.433, 8.371, 10.007], [9.529, 5.005, 12.918], [1.785, 0.546, 14.964], [9.561, 9.383, 15.302], [9.814, 6.865, 13.426], [8.351, 3.967, 15.507], [8.592, 3.495, 18.455], [6.591, 6.491, 16.895], [6.952, 9.504, 15.458], [4.82, 5.33, 17.418]]}, "structure_after_r2SCAN": {"cell_angstrom": [10.5, 10.5, 28.0], "elements": "Si O Si O O O O O O Si O O O O Si Si O Si O Si O O O O Si O Si Si O O Si O O Si Si Si O O O Si O Si O O O Si Si Si Si O O O O O O O O O O O Si Si O O Si O O Si O O O O O O O Hf Hf O O Hf O O O Hf O O Hf O Hf O O Hf O Hf O O Hf Hf O O Hf O O Hf O O O O Hf Hf Hf O O O O O Hf O Hf O O O O O O O O Hf Hf O O O Hf Hf Hf O O O O O O Hf Hf O Mg Mg Mg Mg Mg Mg O O O O Mg O O O O Mg", "tags": "0001010000110101000111100111100111110110010100100001100100011101111000111121211111212121212121111122121121212222111221222221121112212212122212221111111111111111", "positions_angstrom": [[9.522, 5.212, 6.42], [1.116, 10.161, 7.631], [8.882, 2.516, 6.414], [1.75, 9.578, 11.532], [2.77, 6.05, 5.588], [8.135, 3.036, 12.323], [8.828, 3.955, 5.637], [6.67, 3.954, 8.986], [2.35, 8.626, 5.706], [1.227, 9.735, 6.041], [8.362, 8.029, 12.699], [0.998, 7.128, 12.542], [7.623, 1.512, 6.146], [3.345, 7.467, 11.862], [9.323, 7.994, 6.36], [3.349, 4.421, 9.17], [2.025, 3.406, 5.326], [4.542, 7.228, 8.871], [2.175, 1.933, 7.376], [2.84, 0.2, 11.067], [8.493, 1.18, 10.556], [0.75, 1.812, 9.532], [2.383, 1.71, 11.575], [5.944, 7.46, 8.052], [6.15, 8.318, 6.672], [4.241, 10.224, 11.69], [7.685, 7.878, 11.214], [10.102, 7.974, 9.462], [2.858, 0.32, 9.445], [8.635, 5.38, 7.788], [1.447, 2.0, 5.919], [7.416, 9.367, 10.551], [6.103, 2.152, 10.9], [2.921, 7.828, 15.356], [9.271, 4.009, 11.683], [1.376, 2.708, 10.753], [1.71, 0.561, 5.198], [4.248, 3.114, 9.418], [7.103, 0.736, 12.908], [3.375, 7.465, 6.156], [9.518, 6.581, 5.578], [7.447, 1.708, 11.686], [7.717, 8.217, 6.252], [4.191, 5.766, 9.531], [3.365, 7.484, 7.782], [2.111, 4.739, 6.302], [1.809, 7.954, 11.453], [8.258, 4.146, 8.763], [6.875, 0.624, 7.313], [3.033, 4.495, 7.597], [9.944, 7.774, 7.866], [2.603, 6.85, 16.696], [0.162, 3.155, 11.738], [5.924, 9.937, 6.765], [8.842, 2.826, 8.011], [9.908, 9.566, 9.795], [4.935, 7.755, 5.701], [0.576, 4.932, 6.8], [10.242, 9.147, 5.672], [1.074, 7.56, 10.019], [8.472, 10.289, 9.728], [5.769, 2.671, 9.401], [5.98, 1.523, 8.305], [8.861, 7.228, 10.255], [4.816, 8.298, 11.595], [8.968, 4.408, 10.178], [6.199, 7.237, 11.275], [1.67, 0.915, 8.528], [10.326, 1.927, 6.042], [8.086, 10.448, 8.158], [2.076, 4.082, 10.166], [5.438, 8.72, 13.083], [4.541, 1.739, 18.631], [0.887, 8.967, 17.545], [0.966, 4.909, 22.404], [2.688, 2.405, 14.972], [7.972, 6.354, 20.874], [8.262, 8.648, 17.749], [6.117, 9.755, 17.889], [7.771, 5.281, 16.879], [1.596, 8.54, 14.86], [9.664, 0.893, 16.784], [6.215, 2.518, 20.398], [9.847, 2.422, 18.145], [0.96, 2.466, 22.341], [6.414, 1.487, 16.597], [2.715, 3.761, 21.98], [7.671, 6.345, 18.751], [6.216, 3.768, 21.984], [1.025, 1.334, 18.745], [4.47, 10.16, 22.4], [2.562, 2.563, 18.288], [9.713, 7.761, 20.383], [2.532, 8.079, 18.372], [7.991, 1.254, 18.713], [1.713, 3.768, 13.884], [7.87, 10.301, 16.793], [4.607, 10.631, 16.927], [6.22, 10.488, 20.587], [7.972, 10.166, 22.398], [6.456, 2.605, 18.292], [2.72, 5.232, 20.588], [9.626, 6.067, 17.006], [6.349, 7.788, 18.281], [9.716, 10.487, 20.576], [2.87, 4.011, 16.7], [2.714, 2.511, 20.392], [3.624, 9.652, 18.291], [4.47, 1.103, 20.878], [9.719, 9.015, 21.966], [0.967, 1.1, 20.865], [9.708, 2.515, 20.386], [0.945, 3.869, 18.537], [3.727, 6.699, 14.516], [5.85, 4.105, 16.975], [7.968, 2.473, 22.35], [4.47, 6.35, 20.877], [0.061, 3.434, 16.307], [2.721, 9.013, 21.97], [6.23, 7.766, 20.392], [2.723, 7.76, 20.388], [2.721, 10.484, 20.58], [4.464, 4.912, 22.408], [4.555, 1.904, 14.444], [1.053, 6.556, 18.756], [0.969, 7.718, 22.336], [4.468, 6.745, 18.634], [0.534, 10.077, 15.805], [10.227, 4.069, 14.448], [7.979, 7.722, 22.348], [6.218, 5.239, 20.594], [4.038, 8.961, 15.758], [7.967, 1.107, 20.872], [0.968, 6.346, 20.87], [0.982, 5.299, 17.086], [4.462, 2.468, 22.354], [0.543, 5.761, 14.902], [4.474, 7.719, 22.346], [7.969, 4.916, 22.405], [9.718, 5.233, 20.584], [2.882, 1.311, 16.713], [6.224, 9.016, 21.976], [9.715, 3.762, 21.976], [0.97, 10.16, 22.391], [5.612, 7.985, 14.883], [9.839, 7.684, 18.294], [7.889, 9.617, 13.739], [5.22, 0.223, 13.364], [6.326, 2.934, 15.242], [2.234, 5.869, 13.486], [4.498, 8.427, 9.949], [9.435, 5.16, 12.79], [1.352, 1.027, 14.662], [9.329, 9.478, 15.074], [9.883, 7.044, 13.474], [8.078, 4.144, 15.194], [8.204, 3.712, 18.094], [6.227, 6.767, 16.433], [6.621, 9.721, 15.254], [4.396, 5.535, 16.918]]}, "notes_on_the_results": {"known_limit": "The melt's height was fixed by an assumed volume for each oxide, mostly near its crystal's, so the added thickness largely repeats that input, and says little about which volumes suit a glass. Also, the blank's own HfO₂ opens about two Si–O–Si bridges a cell, and leaves about four more oxygens on one Si, so a gain in bridges against the blank needn't mean that a layer makes any. "}, "run_times": ["melt and quench of 2 cells with the learned potential PET-MAD, 64 runs (160 atoms): 1,959 to 4,689 s each on 4 vCPUs (AMD EPYC, Intel Xeon).", "r²SCAN relaxation, 128 runs (160 atoms): 95 to 532 s each on 16 vCPUs (AMD EPYC, Intel Xeon).", "HSE06 single point, 4 runs (160 atoms): 400 to 609 s each on 16 vCPUs (AMD EPYC, Intel Xeon)."]}